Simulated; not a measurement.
{"formula": "TiWMoMn", "space_group": "F-43m", "property": "Bader charges", "method": {"name": "r²SCAN, with Bader's analysis of the density", "program": "our DFT code", "known_error": "In our tests on over 100 crystals, our DFT code's and VASP's mean charges of an element differed by 0.01 e in the median, and by about 0.3 e at most, in perchlorates, where our DFT code's match a calculation with all the electrons."}, "notes": ["A Bader charge is not an oxidation state: in a salt it's usually smaller, and in an alloy it also counts how the atoms share the space.", "Our own script averages the atoms' charges, and gives any maximum of the density on a bond between two like atoms of a non-metal or metalloid to those atoms.", "Electrons between the atoms, as in an electride, count as an atom's unless the density has a maximum there.", "The values leave out spin–orbit coupling.", "The remaining notes are on the crystal's structure and ground state.", "r²SCAN can give a metal moments that are too large, or that the real one lacks, and can choose the wrong order."], "structure": {"cell": {"a": 6.151}, "sites": [["Ti", "4a", 0, 0, 0], ["W", "4b", 0.5, 0.5, 0.5], ["Mo", "4c", 0.25, 0.25, 0.25], ["Mn", "4d", 0.75, 0.75, 0.75]], "relaxed_in": "r²SCAN", "starting_structure": "a calculated one from the Alexandria database"}, "values": {"mean_charges_e": {"Ti": 1.25, "W": -0.4, "Mo": -0.48, "Mn": -0.36}, "mean_basin_volumes_Å3": {"Ti": 9.6, "W": 18.1, "Mo": 16.9, "Mn": 13.5}}, "ground_state": {"method": "r²SCAN", "program": "our DFT code", "energy_above_hull_meV_per_atom": 79, "magnetic_order": "ferromagnetic"}, "run_times": {"this_property": ["Our DFT code, r²SCAN single point with Bader charges (4 atoms, 16×16×16 k-mesh, spin-polarised): 87 s on 4 vCPUs (Intel Xeon)."]}}